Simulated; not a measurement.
{"material": "amorphous Zn₆₇Al₃₃ oxide", "nominal_atomic_percent": {"Al": 15.24, "O": 53.81, "Zn": 30.95}, "how_its_cells_were_made": "The learned potential PET-MAD-S 1.6 cooled 6 melts of about 102 atoms (starting temperature 3200 to 3400 K) at 69 to 75 K/ps, with its pressure corrected to DFT's, to 45% of their starting temperature, and then to 300 K in a few ps. VASP, in r²SCAN+rVV10 without spin, then relaxed each glass's atoms and volume at 0 K. Springs kept the hot anions from pairing. So fast a quench leaves more disorder than a real glass has, and the composition may really crystallise or unmix.", "cell": "Number 4 of 6. One cell's values scatter about the glass's.", "atoms_in_the_cell": {"Al": 14, "O": 51, "Zn": 30}, "structure": {"method": "A learned potential's quench, last relaxed in r²SCAN+rVV10 by our DFT code.", "cubic_cell_side_angstrom": 10.587, "positions_angstrom": {"Al": [[1.69, 8.25, 7.17], [7.22, 1.91, 2.09], [3.36, 1.47, 7.56], [0.84, 6.01, 2.41], [9.7, 6.76, 7.97], [3.35, 0.54, 4.49], [7.51, 8.57, 9.12], [9.2, 3.91, 2.66], [3.03, 7.89, 3.58], [0.74, 5.87, 5.65], [4.51, 7.29, 8.53], [7.22, 8.32, 4.5], [3.54, 8.61, 0.47], [6.08, 4.09, 0.91]], "O": [[7.72, 1.27, 3.7], [4.89, 5.79, 7.74], [8.8, 3.84, 4.38], [3.96, 0.6, 6.15], [4.63, 9.98, 0.58], [1.1, 7.61, 5.67], [2.64, 2.09, 3.92], [6.61, 2.24, 6.16], [4.51, 4.11, 4.42], [9.68, 5.53, 2.14], [1.2, 9.87, 7.44], [8.04, 8.06, 0.18], [0.71, 6.9, 0.75], [1.89, 1.85, 0.99], [9.14, 0.91, 6.66], [3.97, 6.79, 4.54], [9.12, 5.82, 9.3], [7.79, 3.54, 1.66], [3.46, 8.06, 7.28], [2.35, 5.0, 2.09], [10.0, 0.13, 10.14], [3.51, 7.19, 9.98], [3.78, 7.78, 1.98], [1.33, 7.67, 3.09], [7.41, 10.33, 8.81], [6.64, 8.62, 2.88], [0.77, 7.31, 8.35], [2.04, 9.5, 0.19], [10.16, 2.51, 2.17], [9.62, 2.65, 9.32], [7.02, 6.59, 4.74], [9.78, 5.79, 6.49], [9.87, 9.51, 2.28], [7.22, 0.48, 1.11], [6.34, 9.38, 5.66], [0.49, 0.29, 4.41], [5.93, 5.69, 1.87], [1.68, 4.42, 9.58], [3.91, 0.67, 9.0], [0.79, 5.18, 4.06], [6.64, 4.1, 9.83], [5.58, 2.56, 1.73], [2.08, 5.01, 6.38], [4.9, 0.66, 3.6], [3.09, 9.41, 4.42], [4.04, 3.12, 7.62], [4.33, 4.33, 0.24], [8.62, 8.14, 7.84], [8.85, 8.95, 4.85], [1.68, 1.94, 7.33], [5.8, 8.31, 9.01]], "Zn": [[0.25, 8.82, 4.35], [2.49, 3.66, 0.56], [3.13, 0.73, 0.15], [6.84, 7.33, 1.52], [3.91, 5.95, 1.23], [0.86, 9.94, 9.26], [6.22, 0.71, 5.09], [4.94, 4.22, 8.93], [1.87, 3.76, 7.85], [8.42, 5.47, 5.2], [4.42, 2.58, 3.15], [8.36, 9.69, 6.64], [5.12, 3.32, 6.07], [5.75, 10.17, 2.16], [2.51, 4.25, 4.07], [1.64, 6.28, 9.76], [10.55, 1.99, 0.27], [8.46, 4.05, 9.47], [0.76, 8.75, 1.43], [8.72, 9.94, 0.81], [9.19, 0.08, 3.65], [8.39, 2.31, 5.45], [5.61, 10.5, 9.46], [1.03, 1.61, 2.95], [0.51, 0.8, 6.34], [4.44, 9.17, 6.02], [8.83, 1.07, 8.69], [3.74, 5.95, 6.24], [9.4, 6.5, 0.45], [5.49, 5.78, 3.82]]}}, "density": {"method": "The volume that VASP's r²SCAN+rVV10 gave after the learned potential's quench.", "known_error": "It was 4% from the measured density (root mean square) in 45 oxide glasses and dense films.", "g_per_cm3": 4.42}, "thermal_conductivity": {"method": "Calculated by the harmonic theory of Allen and Feldman, in r²SCAN+rVV10 without spin, by our plane-wave PAW DFT code. That relaxed the cell's atoms again at its volume, to 0.003 eV/Å, and found its force constants by perturbation theory, at 500 eV and Γ. They were interpolated to 4×4×4 wavevectors, with the long-ranged forces of the Born charges. A mode's diffusivity sums its couplings to the others by the heat flux, and we gave that sum's delta function a Gaussian's standard deviation of 1.2 meV, which is four spacings of the lower half of the modes. The modes have Bose–Einstein statistics, and the structure is frozen at every temperature. Anharmonicity, the long free paths of sound waves, any electrons' heat and a film's interfaces are left out.", "known_error": "It usually reads low, and it failed its check on films. For about 55 bulk oxide glasses at room temperature, it gave a median 0.8 of the measured value, and 0.65 to 1.1 for eight in ten. About a quarter of those were measured as diffusivities, which we multiplied by our own heat capacities. For 19 oxide and nitride films the median was 0.8 too, but that range was 0.5 to 1.6, and it predicted the changes between one laboratory's films no better than assuming none. In–Zn and In–Ga–Zn oxides read 0.45 to 0.75, and no oxide of Hf or Zr could be checked. Other temperatures are nearly unchecked, and the cold values can be much lower still, as Si₃N₄'s was at 100 K.", "at_300_k_w_per_m_k": 0.747, "along_x_y_and_z_at_300_k_w_per_m_k": [0.775, 0.719, 0.746], "by_temperature_w_per_m_k": {"100 K": 0.436, "150 K": 0.562, "200 K": 0.646, "250 K": 0.705, "300 K": 0.747, "400 K": 0.8, "500 K": 0.83, "600 K": 0.848}}, "dielectric_response": {"method": "Perturbation theory in r²SCAN+rVV10 by our DFT code, on a shifted 2×2×2 mesh, with the ions' part from the harmonic modes at Γ. One soft mode can dominate that part in a cell.", "known_error": "These weren't themselves checked against measurements. In 356 oxide cells both constants were a median 2% above those of a method in VASP, whose static constant erred by about 25% against measured oxides. That one was 1.6 to 1.8 times too high for five of nine films with much La or Zr, and only 0.4 to 0.6 of the four highest measured constants, those of Nb₂O₅, SrTa₂O₆, LaLuO₃ and a bismuth borate.", "electronic_dielectric_constant": 3.41, "static_dielectric_constant": 11.5, "mean_born_charges_e": {"Al": 2.64, "O": -1.91, "Zn": 2.01}}, "run_times": ["r²SCAN+rVV10 relaxation, perturbation theory with a field and Allen–Feldman sums in our DFT code (95 atoms): 450 s on 16 vCPUs (AMD EPYC)."]}